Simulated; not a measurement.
{"formula": "Y2V2O7", "space_group": "P-1", "property": "band gap and magnetic moments under pressure", "method": {"name": "r²SCAN+U (U = 1 eV on V), from cells of slightly less and more volume with the shape and atoms relaxed, at 0 K", "program": "dft", "known_error": "In our tests of r²SCAN on nine mostly stiff crystals without moments, the gap's dE/d ln V was on average 1.0 eV from the measured one and its dE/dP 7 meV per GPa, though a soft crystal's error per GPa can be many times that, and those tests say nothing of a magnet's slopes."}, "notes": ["The remaining notes are on the crystal's structure and ground state.", "In our tests on oxides, the gap in r²SCAN with a U missed measured ones by 0.5 eV on average, and was about as often too wide as too narrow.", "r²SCAN+U can choose the wrong magnetic order, or give one to a crystal that really has none.", "With a U, an order of the d orbitals can distort a crystal far more than it really does."], "caution": "The crystal's structure or ground state is in some doubt; see the notes after the results.", "values": {"gap_slope_with_pressure_meV_per_GPa": -28.0, "gap_slope_with_log_volume_eV": 3.12, "least_direct_gap_slope_with_log_volume_eV": 2.92, "log_moment_slope_with_log_volume": -0.38, "hydrostatic_bulk_modulus_GPa": 111}, "structure": {"cell": {"a": 5.787, "b": 7.261, "c": 8.158, "alpha": 82.98, "beta": 81.17, "gamma": 71.27}, "sites": [["Y", "2i", 0.1805, 0.3525, 0.3456], ["Y", "2i", 0.2016, 0.8407, 0.8437], ["V", "2i", 0.2325, 0.8354, 0.4417], ["V", "2i", 0.2865, 0.3072, 0.8994], ["O", "2i", 0.0521, 0.0851, 0.3514], ["O", "2i", 0.0947, 0.6436, 0.4252], ["O", "2i", 0.1118, 0.1436, 0.9347], ["O", "2i", 0.1259, 0.5468, 0.835], ["O", "2i", 0.4163, 0.3035, 0.08], ["O", "2i", 0.4439, 0.7974, 0.6032], ["O", "2i", 0.483, 0.7788, 0.2488]], "relaxed_in": "r²SCAN+U (U = 1 eV on V)", "starting_structure": "a calculated one from the Materials Project"}, "ground_state": {"method": "r²SCAN+U", "program": "dft", "energy_above_hull_meV_per_atom": 79, "band_gap_eV": 0.77, "magnetic_order": "ferromagnetic", "kind_of_order_is_decided_in_this_method": false}, "notes_on_the_results": {"notes": ["With 2% less and more volume (steps of 0.02 in ln V), and the shape and atoms relaxed, in the same magnetic order, the pressure changes by +2.27 and −2.19 GPa, which is a bulk modulus of 111 GPa. Each 1% of volume changes a by 0.39%, b by 0.32% and c by 0.42%, and the angles too.", "The r²SCAN+U gap changes by −59 meV when squeezed and by +66 meV when stretched, so dE/d ln V is 3.12 eV and dE/dP is −28.0 meV per GPa.", "The least direct gap changes by −55 meV when squeezed and by +62 meV when stretched, so its dE/d ln V is 2.92 eV and its dE/dP is −26.2 meV per GPa.", "The integral of the spin density's size, which is 0.21 μB per atom, changes by +0.73% when squeezed and by −0.79% when stretched, so d ln m/d ln V is −0.38. The net moment doesn't change.", "The remaining notes are on the crystal's structure and ground state.", "The crystal's relaxation began in space group C2/m with 11 atoms in the primitive cell, and didn't keep that symmetry.", "Another structure of this formula, one from the Materials Project in space group Fd-3m, lies 39 meV per atom below the crystal.", "The magnetic order is undecided, since an order that lay near or below parallel spins in rougher runs has no final run on this structure."]}, "run_times": {"this_property": ["r²SCAN+U relaxation in a fixed cell, 11 runs (44 atoms, 60 k-points, spin-polarised): from 4.2 min (4 steps) to 7.6 min (7 steps) on 16 vCPUs (AMD EPYC), summing to 65 min.", "r²SCAN+U single point, 3 runs (22 atoms, 140 k-points, spin-polarised): 33 s to 3.0 min each on 16 vCPUs, summing to 4.5 min.", "r²SCAN+U single point with band energies, 3 runs (22 atoms, 140 k-points, bands at 79 k-points, spin-polarised): 36 to 94 s each on 16 vCPUs (AMD EPYC), summing to 3.6 min.", "Together these used 19 vCPU-hours."]}}